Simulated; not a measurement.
{"formula": "Tl5FeCl8", "space_group": "F-43m", "property": "orbital make-up of the electronic states", "method": {"name": "r²SCAN+U+rVV10 (U = 2.5 eV on Fe), with Löwdin's projections of the states", "program": "our DFT code", "known_error": "In our tests on eleven compounds of Cr to Ni, VASP's U, which acts on other orbitals than our DFT code's, gave the d states 1 to 9 points more of the valence edge, in one made the lowest empty state another band's, and moved the d states' centre up by up to 0.4 eV and the anion's p down by up to 0.6 in the five where those were compared, while another choice of orbitals often changes a share by 10 to 60% of itself."}, "notes": ["Our DFT code projects the states on free atoms' orbitals, made orthogonal by Löwdin's method, and our own script averages over energy, so counts and shares are approximate.", "A shell's centre is the mean energy of the middle 80% of its filled states, over all its element's atoms, and its marks are the means around their 10% and 90% points. Its count includes its share of the bonds, so a formally empty shell has one too.", "Energies are from the valence-band top, and states are counted down to −12 eV, or −17 for Tl 6s, Tl 6p and Cl 3p. A shell may have gaps between its marks, so its centre is a mean and needn't be a level. Weight in a distant band can pull a mark far out, and the centre too.", "The U lowers the filled states of the shell that it acts on and raises the empty ones, so these figures depend on its size.", "The shares of the highest filled and the lowest empty state are means over any states that are degenerate with them. Those within 0.3 eV can differ, since a flatter band nearby can outweigh that state.", "The rest of the states lies in shells that aren't named, such as most elements' outer s, or in no orbital, as between the atoms. Most metals' empty p shells aren't projected on, so their neighbours' counts and shares take in part of that weight.", "These states are calculated without spin–orbit coupling, which would split Tl 6p.", "The remaining notes are on the crystal's structure and ground state.", "In our tests on five chlorides and bromides, the gap in r²SCAN with a U was up to 1.5 eV too narrow.", "r²SCAN+U+rVV10 can choose the wrong magnetic order, or give one to a crystal that really has none."], "structure": {"cell": {"a": 12.46}, "sites": [["Tl", "4a", 0, 0, 0], ["Tl", "16e", 0.6225, 0.6225, 0.6225], ["Fe", "4c", 0.25, 0.25, 0.25], ["Cl", "16e", 0.3523, 0.3523, 0.3523], ["Cl", "16e", 0.8595, 0.8595, 0.8595]], "relaxed_in": "r²SCAN+U+rVV10 (U = 2.5 eV on Fe)", "starting_structure": "a calculated one from the Alexandria database"}, "values": {"filled_shells": {"Tl 6s": {"electrons_per_atom": 1.9, "centre_eV": -3.06, "lower_mark_eV": -4.6, "upper_mark_eV": -0.3}, "Tl 6p": {"electrons_per_atom": 0.8, "centre_eV": null, "lower_mark_eV": null, "upper_mark_eV": -0.7}, "Fe 3d": {"electrons_per_atom": 5.8, "centre_eV": -6.26, "lower_mark_eV": -7.0, "upper_mark_eV": -2.4}, "Cl 3p": {"electrons_per_atom": 5.5, "centre_eV": -2.14, "lower_mark_eV": -4.1, "upper_mark_eV": -0.8}}, "shares_within_0.3_eV_of_the_valence_band_top_percent": {"Cl 3p": 62, "Tl 6s": 33, "Tl 6p": 4, "the rest": 1}, "shares_within_0.3_eV_of_the_conduction_band_bottom_percent": {"Fe 3d": 78, "Cl 3p": 17, "Tl 6p": 2, "Tl 6s": 1, "the rest": 3}, "shares_of_the_highest_filled_state_percent": {"Cl 3p": 64, "Tl 6s": 32, "Tl 6p": 3, "the rest": 1}, "shares_of_the_lowest_empty_state_percent": {"Fe 3d": 86, "Cl 3p": 11, "Tl 6p": 2, "the rest": 1}}, "ground_state": {"method": "r²SCAN+U+rVV10", "program": "our DFT code", "energy_above_hull_meV_per_atom": 87, "magnetic_order": "antiferromagnetic"}, "notes_on_the_results": {"notes": ["Part of Tl 6p lies far down, among the s bands, which pull its lower mark down to −14.2 eV, and can pull its centre too, which comes out at −4.15 eV, so neither is given as a value.", "The remaining notes are on the crystal's structure and ground state.", "The spins lie 8.8 Å or more apart and hardly couple, so they would be paramagnetic at all but the lowest temperatures."]}, "run_times": {"this_property": ["Our DFT code, r²SCAN+U+rVV10 single point with density of states (28 atoms, 3×3×3 k-mesh, 245-point k-mesh for the density of states, spin-polarised): 1.8 min on 16 vCPUs (AMD EPYC)."]}}